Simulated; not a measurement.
{"formula": "K2GeSi3O9", "space_group": "P6_3/m", "property": "band gap", "method": {"name": "HSE06, without phonons or spin–orbit coupling, but for the values that name the coupling", "program": "dft"}, "structure": {"cell": {"a": 6.701, "c": 9.73}, "sites": [["K", "4f", "1/3", "2/3", 0.0567], ["Ge", "2b", 0, 0, 0], ["Si", "6h", 0.371, 0.1292, 0.25], ["O", "6h", 0.4887, 0.4112, 0.25], ["O", "12i", 0.018, 0.7779, 0.6088]], "relaxed_in": "r²SCAN", "starting_structure": "a guess, made by putting other elements into another crystal's structure, and relaxing or resizing it with learned potentials"}, "values": {"band_gap_eV": 6.3, "gap_type": "indirect", "valence_top_at": "M", "conduction_bottom_at": "Γ", "least_direct_gap_eV": 6.64, "least_direct_gap_at": "Γ", "band_gap_with_spin_orbit_eV": 6.3}, "ground_state": {"method": "r²SCAN", "program": "dft", "energy_above_hull_meV_per_atom": 0, "band_gap_eV": 5.18, "magnetic_order": "none"}, "notes_on_the_results": {"notes": ["Spin–orbit coupling doesn't change the gap in r²SCAN on this structure, and so is taken not to change HSE06's."], "on_the_method": {"known_error": "In our tests on 19 crystals other than halides to which it gave over 6 eV, HSE06 missed the measured gap, mostly an edge of absorption, by 0.65 eV on average, and was usually too narrow."}}, "run_times": {"this_property": ["HSE06 single point with band energies (30 atoms, 18 k-points, bands at 2 k-points): 23 s on 16 vCPUs (AMD EPYC).", "r²SCAN+SOC single point with band energies (30 atoms, 48 k-points, with a search for the band edges over many further k-points): 13 s on 16 vCPUs (AMD EPYC).", "Together these used 9.6 vCPU-minutes.", "Of these, the runs added for a study of the band edges with spin–orbit coupling (methods run: r²SCAN+SOC) used 3.5 vCPU-minutes.", "A calculation may also rest on runs that weren't added for it."]}}